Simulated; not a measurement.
{"formula": "Cs2PO4", "space_group": "P2_1/m", "property": "band gap", "method": {"name": "HSE06, without phonons or spin–orbit coupling", "program": "dft", "known_error": "We have no test on such magnets, and in our tests on 44 magnetic insulators of 3d metals HSE06 missed the measured gap by 0.7 eV on average."}, "notes": ["The least direct gap is taken within one spin.", "HSE06's band edges were sought on its k-mesh, at points where the ground state's bands lie at or near their edges, and where its own levels pointed to a narrower gap. So a place that symmetry doesn't fix is usually taken from those bands, and is only rough.", "Coordinates of k are in the reciprocal axes of the conventional cell.", "The remaining notes are on the crystal's structure and ground state.", "r²SCAN+rVV10 can choose the wrong magnetic order, or give one to a crystal that really has none."], "caution": "The crystal's structure or ground state is in some doubt; see the notes after the results.", "values": {"band_gap_eV": 1.24, "gap_type": "indirect", "valence_top_at": "zone-boundary point k = (0.5, 0, 0)", "conduction_bottom_at": "zone-boundary point k = (0.5, 0, −0.5)", "least_direct_gap_eV": 1.3, "least_direct_gap_at": "near k = (0.43, 0, −0.24)", "sizes_of_the_largest_moments_within_atomic_spheres_μB": {"O": 0.37}}, "structure": {"cell": {"a": 6.362, "b": 6.441, "c": 8.019, "beta": 110.51}, "sites": [["Cs", "2e", 0.18, 0.25, 0.0238], ["Cs", "2e", 0.3564, 0.25, 0.5875], ["P", "2e", 0.7808, 0.25, 0.2361], ["O", "2e", 0.6065, 0.25, 0.3257], ["O", "2e", 0.672, 0.25, 0.0281], ["O", "4f", 0.0715, 0.5539, 0.7228]], "relaxed_in": "r²SCAN+rVV10", "starting_structure": "a calculated one from the Alexandria database"}, "ground_state": {"method": "r²SCAN+rVV10", "program": "dft", "energy_above_hull_meV_per_atom": 120, "band_gap_eV": 0.15, "magnetic_order": "ferromagnetic", "kind_of_order_is_decided_in_this_method": false}, "notes_on_the_results": {"notes": ["Both edges belong to the minority spin.", "The remaining notes are on the crystal's structure and ground state.", "The crystal's relaxation moved far from the starting structure.", "The magnetic order is undecided, since the lowest states are too close to rank with confidence.", "The gap depends on the order: in r²SCAN+rVV10 and on the same k-points, another state, with opposed spins and no net moment, has a gap that is 0.06 eV wider."]}, "run_times": {"this_property": ["HSE06 single point with band energies, 2 runs (14 atoms, 24 k-points, spin-polarised): 56 s (bands at 9 k-points) and 57 s (bands at 5 k-points) on 16 vCPUs (Intel Xeon)."]}}